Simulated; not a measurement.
{"formula": "BaPt2Sb2", "space_group": "C2/m", "property": "orbital make-up of the electronic states", "method": {"name": "r²SCAN, with Löwdin's projections of the states", "program": "our DFT code", "known_error": "In our tests on 61 crystals, our DFT code and VASP agreed within 0.05 eV on a centre and 1 point on a share nine times in ten, but another choice of orbitals often changes a share by 10 to 60% of itself, and typically moves a centre by 0.1 eV, or by 0.3 for an early metal's d and 0.7 for a metal's p."}, "notes": ["Our DFT code projects the states on free atoms' orbitals, made orthogonal by Löwdin's method, and our own script averages over energy, so counts and shares are approximate.", "A shell's centre is the mean energy of the middle 80% of its filled states, over all its element's atoms, and its marks are the means around their 10% and 90% points. Its count includes its share of the bonds, so a formally empty shell has one too.", "Energies are from the Fermi level, and states are counted down to −12 eV, or −17 for Ba 5p, Sb 5s and Sb 5p. A shell may have gaps between its marks, so its centre is a mean and needn't be a level. Weight in a distant band can pull a mark far out, and the centre too.", "Densities of states are of both spins, and are converged to about 5%, except beside narrow peaks and in dips. Those at the Fermi level are averaged over about 0.1 eV, so beside a steep edge they take in its tail.", "The rest of the states lies in shells that aren't named, such as most elements' outer s, or in no orbital, as between the atoms. Most metals' empty p shells aren't projected on, so their neighbours' counts and shares take in part of that weight.", "The empty d shell of Ba is projected on for the shares, and not for the counts.", "The d shell of Ba is wide enough to take in part of the neighbours' states, so its weight at the Fermi level can be too high.", "These states are calculated without spin–orbit coupling, which would split Ba 5p, Pt 5d and Sb 5p."], "structure": {"cell": {"a": 6.792, "b": 6.809, "c": 10.544, "beta": 91.49}, "sites": [["Ba", "4i", 0.2452, 0, 0.2459], ["Pt", "4g", 0, 0.2126, 0], ["Pt", "4i", 0.2532, 0, 0.6198], ["Sb", "4h", 0, 0.2502, 0.5], ["Sb", "4i", 0.2769, 0, 0.8805]], "relaxed_in": "r²SCAN", "starting_structure": "a calculated one from the Open Quantum Materials Database"}, "values": {"filled_shells": {"Ba 5p": {"electrons_per_atom": 6.0, "centre_eV": -13.54, "lower_mark_eV": -13.7, "upper_mark_eV": -12.5}, "Pt 5d": {"electrons_per_atom": 9.2, "centre_eV": -3.42, "lower_mark_eV": -5.1, "upper_mark_eV": -1.7}, "Sb 5s": {"electrons_per_atom": 1.7, "centre_eV": -9.78, "lower_mark_eV": -11.5, "upper_mark_eV": -3.4}, "Sb 5p": {"electrons_per_atom": 3.6, "centre_eV": -3.68, "lower_mark_eV": -6.5, "upper_mark_eV": -0.7}}, "states_at_the_fermi_level_per_eV_per_atom": 0.5, "mean_states_per_eV_per_atom_in_ranges_from_the_fermi_level": {"−1.5 to 0 eV": 0.52, "−0.3 to 0 eV": 0.52, "0 to 0.3 eV": 0.52, "0 to 1.5 eV": 0.36}, "shares_at_the_fermi_level_percent": {"Sb 5p": 38, "Pt 5d": 30, "Ba 5d": 17, "Sb 5s": 5, "the rest": 10}, "states_at_the_fermi_level_per_eV_per_atom_of_its_element": {"Ba 5d": 0.42, "Pt 5d": 0.37, "Sb 5s": 0.062, "Sb 5p": 0.48}}, "ground_state": {"method": "r²SCAN", "program": "our DFT code", "energy_above_hull_meV_per_atom": 0, "magnetic_order": "none"}, "notes_on_the_results": {"notes": ["Within 1.5 eV of the Fermi level the density of states, per eV and atom and averaged over about 0.1 eV, is highest (0.69) at −1.45 eV. Within 1.5 eV of the Fermi level it is lowest (0.23) at the upper end of that range."]}, "run_times": {"this_property": ["Our DFT code, r²SCAN single point with density of states, 2 runs (10 atoms, 256 k-points, 1,372-point k-mesh for the density of states): 44 to 46 s each on 16 vCPUs (AMD EPYC).", "Of these, the runs added for the analysis of the shells (methods run: r²SCAN) used 12 vCPU-minutes.", "Of these, the runs added for the analysis of the Fermi level (methods run: r²SCAN) used 12 vCPU-minutes.", "A calculation may also rest on runs that weren't added for it."]}}